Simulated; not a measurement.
{"formula": "CuFeO2", "space_group": "R-3m", "property": "the electronic and static permittivities, Born charges and optical vibrations at Γ", "method": {"name": "the dielectric response, starting from the crystal as relaxed in revPBE", "program": "our DFT code", "run_in": "revPBE", "as_run": ["Our DFT code calculated the response to a field and the vibrations at Γ by perturbation theory in revPBE, for the relaxed crystal, in its magnetic order and averaged over that order's domains."], "by_quantity": ["birefringence: revPBE, of the electrons alone, at long wavelengths; in size", "refractive index: revPBE, of the electrons alone, at long wavelengths"], "in_general": "Perturbation theory gives the electronic permittivity and, except in most magnets, the Born charges. Where it can't take the ground state's functional, another stands in. Harmonic vibrations give the ions' part. Against measurements, r²SCAN's electronic permittivity was typically 5% off (HSE06's 2%), at worst 31% high or 66% low, and the top frequency 3%. Across 120 crystals, r²SCAN's static permittivity was typically 4% off below 20, and 21% above. Our DFT code gives the electrons' response and force constants. A repeat uses VASP. Our own scripts take slopes where runs give only forces or Berry phases, impose symmetry and sum rules, find the modes, and apply Gonze and Lee's formulas.", "caveats": ["In our tests r²SCAN's ε∞ was 7% above measurement in GaAs, but 29% in Cu₂O, whose band edge has d states."]}, "notes": ["Our DFT code calculated the response to a field and the vibrations at Γ by perturbation theory in revPBE, for the relaxed crystal, in its magnetic order and averaged over that order's domains."], "caution": "Some of these results are doubtful; see the notes after them.", "structure": {"cell": {"a": 3.092, "c": 17.281}, "sites": [["Cu", "3a", 0, 0, 0], ["Fe", "3b", 0, 0, 0.5], ["O", "6c", 0, 0, 0.107]], "relaxed_in": "revPBE", "starting_structure": "a measured one from the Crystallography Open Database"}, "values": {"electronic_permittivity": 21.35, "static_permittivity": 54.8, "refractive_index": 4.621, "birefringence": 0.629, "lowest_optical_vibration_at_Γ_in_cm⁻¹": 105, "highest_vibration_at_Γ_without_the_longitudinal_shift_in_cm⁻¹": 607, "highest_vibration_at_Γ_with_the_longitudinal_shift_in_cm⁻¹": 607}, "notes_on_the_results": {"notes": ["Electronic permittivity ε∞, with the ions held: 23.24 in the plane of a and b and 17.57 along c, with a mean of 21.35. Well below the gap and above the vibrations, the mean gives a refractive index of 4.621, and the birefringence is 0.629, with the lower index for a field along c. In revPBE, whose gaps are usually too narrow, the least direct gap is only 0.37 eV, so the index and the figures that follow from it may be too large. In our tests r²SCAN's ε∞ was 7% above measurement in GaAs, but 29% in Cu₂O, whose band edge has d states.", "Born charges in e, as means over directions: Cu +0.59, Fe +5.13 (principal values +3.30, +6.04 and +6.04), O −2.86 (principal values −3.28, −3.28 and −2.02).", "Static permittivity, with the ions free and the cell held: 71.2 in the plane of a and b and 21.8 along c, with a mean of 54.8. Of the 33.4 that the ions add to the mean, 20.6 comes from the vibration at 247 cm⁻¹ (kinetic energy 78% O and 14% Fe) and 11.4 from that at 105 cm⁻¹ (51% Cu and 49% Fe). The polar vibrations' mean frequency, weighted by what each adds and taken over inverse squares, is 155 cm⁻¹.", "Optical vibrations at Γ, without the longitudinal shift, in cm⁻¹: 105* (×2), 247* (×2), 280 (×2), 284*, 559*, 607. Those marked * are infrared-active. The lowest one's kinetic energy is 51% Cu and 49% Fe, and the highest one's 100% O. With the field that a long polar wave brings, the polar vibrations reach 587 cm⁻¹ at most, so the highest frequency is still the 607 of one that isn't polar."], "on_the_method": {"caveats": ["In revPBE, whose gaps are usually too narrow, the least direct gap is only 0.37 eV, so the index and the figures that follow from it may be too large."]}}, "run_times": {"this_calculation": ["Our DFT code, revPBE DFPT Γ-point phonons, permittivity and Born charges with their ground state (16 atoms, 192 k-points, 768-point k-mesh for the field's response in a reduced basis, spin-polarised): 72 min on 16 vCPUs (Intel Xeon)."]}}